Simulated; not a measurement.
{"step": "AlH2(acac)* → AlH(acac)* + H*", "abbreviations": {"acac": "acetylacetonate, C5H7O2"}, "face": "RhAl(110)", "about": "Part of a network of reactions for the thermal atomic layer deposition of RhAl on itself. The slab was cut from the crystal at rev-vdW-DF2's lattice (a = 2.990 Å), and is 6.4 Å thick, with its lowest 50% of atoms held and Al and Rh outermost. In rev-vdW-DF2 it had the lowest surface energy of 8 endings of 5 low-index faces that aren't polar, each in its smallest cell, at chemical potentials midway between those of the film's equilibria with its two neighbouring solids. In rev-vdW-DF2's tests of this slab with Cl, CO and an adatom, a finer k-mesh than the energies' moved an energy of adsorption by up to 0.04 eV (2.3%), a wider cell (where the site was the same) by 0.009 eV (0.5%), and more held layers by 0.06 eV (3.7%), where the percentages are of those energies' mean size.", "method": "Plane-wave PAW DFT in our DFT code. rev-vdW-DF2 made the structures and vibrations, from starts that learned potentials proposed, and r²SCAN+rVV10, optB88-vdW and RPBE are single points on those structures. optB88-vdW is close kin to rev-vdW-DF2, so their agreement shows little, and RPBE has no dispersion, so it binds large fragments too weakly. A star marks what is adsorbed. Each fragment is alone in its cell on a clean face, where a film that grows is crowded and rough. Energies are electronic, with no zero-point energy unless they say so. The slab is Al32Rh32, with its lowest 32 atoms held, in a cell of 1.01 nm² by 25 Å, with a dipole correction. Its k-mesh is 2×2 shifted for structures and 3×3 for energies, which are extrapolated from a Gaussian smearing of 0.2 eV. Each energy had a search for lower electronic states. rev-vdW-DF2's also tested for a magnet, and the other methods have spin only where it found one. Wavenumbers are with the slab held still, so by the reduced mass the stretch of a bond to one of its atoms is too low, by up to about half where that atom is much the lighter. Reactants and products are each at their lowest found, and apart, from runs that aren't among those timed here. Free molecules and solids were relaxed in rev-vdW-DF2 too, in cells and meshes of their own, and each method has one cutoff for them and the slab. Atoms count as bonded within 1.22 times the sum of their covalent radii plus 0.1 Å, and hollows of different stacking aren't told apart.", "search": "The learned potential PET-MAD began 18 scans and 40 guesses with the bonds half made, and refined the lowest, which it also tried at 24 other places. Another learned potential climbed from 32 copies of the lowest tops. DFT tried 2 of the lowest paths, and a lower one may exist. Moves between sites and conformers are taken to be faster than the step. One calculator jumped between all these structures, which is the likely cause of any warning on its trajectory's energy.", "known_errors": ["Against 15 barriers of small molecules on Ru, Rh, Ir and NiAl, derived from measurements (three are those of functionals that match molecular beams, one of them RPBE), the mean absolute error was 0.41 eV (46% of the mean size) in rev-vdW-DF2, 0.50 (55%) in r²SCAN+rVV10, 0.35 (39%) in optB88-vdW and 0.16 (18%) in RPBE. On average rev-vdW-DF2 put the 7 from the gas 0.56 eV (77%) too low, the 5 splittings on the surface 0.29 eV (31%) too low and the 3 recombinations 0.28 eV (22%) too high. In rev-vdW-DF2, 29 differences between them of over 0.2 eV (0.87 on average) were 58% off, and 86% had the right sign. So rev-vdW-DF2 missed our pass mark (0.2 eV and 25%, with differences under 50% off and 85% right in sign). RPBE met it. Trends between faces are barely tested. No measured case had a halogen, a precursor or a large ligand, or was on Mo or a silicide.", "In all 26 whole reactions that were checked against tabulated enthalpies (of metal halides, carbonyls and RuO₄), all four methods put the way from the gaseous precursor to the film too far uphill, by a mean 1.6 to 1.9 eV a molecule (47% to 57% of the mean size). Their spread doesn't show this error, and how it's shared among the steps is unknown.", "A random 162 steps were searched again on PET-MAD alone, about three times as hard and from another seed. In rev-vdW-DF2 its top was over 0.1 eV lower (about 14% of a typical barrier) in 24, and that much higher in 11. Only 10 of the lower ones were converged saddles that lead to the products, and those were at most 0.5 eV lower.", "As a test of the program alone, VASP made r²SCAN+rVV10 single points on the same structures for 1099 steps of smaller fragments without spin. Its barriers differed from our DFT code's by a mean 0.004 eV (0.6% of their mean size), and by at most 0.03."], "outcome": "The top is a saddle that was converged on DFT's forces, with a negative curvature along its mode. DFT relaxations from its two sides gave the structures before and after it. Those could stop at 0.05 eV/Å, so either may be a shelf and no true minimum.", "top_above_the_reactants_eV": {"rev-vdW-DF2": 0.04, "r²SCAN+rVV10": 0.05, "optB88-vdW": 0.05, "RPBE": 0.11, "range": "0.07 eV, of values near zero (0.01 eV without RPBE)"}, "top_above_the_free_molecule_eV": {"rev-vdW-DF2": -3.16, "r²SCAN+rVV10": -3.65, "optB88-vdW": -3.02, "RPBE": -2.19, "range": "1.46 eV, 49% of their mean size (0.63 eV without RPBE)", "signs": "agree"}, "reaction_energy_eV": {"rev-vdW-DF2": -0.04, "r²SCAN+rVV10": -0.01, "optB88-vdW": -0.03, "RPBE": -0.03, "range": "0.03 eV, of values near zero (0.03 eV without RPBE)", "signs": "too near zero to tell"}, "rates": {"about": "By transition-state theory, at kT/h over the highest in free energy of the top and the two sides, with no tunnelling, diffusion or count of equivalent paths. Where two fragments meet, a constant is per site, and is to be multiplied by both coverages. The adsorbate's atoms vibrate harmonically on a rigid slab, with imaginary modes and those under 50 cm⁻¹ raised to that, which understates the entropy of what is loosely bound.", "°C": [200, 300, 400], "forward": {"rev-vdW-DF2_zero_point_change_to_the_top_eV": -0.05, "rev-vdW-DF2_prefactor_over_the_top_at_300_°C_per_s": "9.2e+12", "log10_rate_constant_per_s": {"rev-vdW-DF2": [13.0, 13.1, 13.1], "r²SCAN+rVV10": [12.9, 13.0, 13.0], "optB88-vdW": [13.0, 13.0, 13.0], "RPBE": [12.3, 12.4, 12.6], "range": [0.7, 0.7, 0.5], "range_without_RPBE": [0.1, 0.1, 0.1]}}, "backward": {"rev-vdW-DF2_zero_point_change_to_the_top_eV": -0.03, "rev-vdW-DF2_prefactor_over_the_top_at_300_°C_per_s": "1.1e+13", "log10_rate_constant_per_s": {"rev-vdW-DF2": [12.4, 12.6, 12.7], "r²SCAN+rVV10": [12.6, 12.7, 12.8], "optB88-vdW": [12.5, 12.6, 12.7], "RPBE": [11.7, 12.0, 12.2], "range": [0.9, 0.7, 0.6], "range_without_RPBE": [0.2, 0.1, 0.1]}}, "from_the_gas": {"about": "Of an ideal gas that is trapped at every collision, and then either leaves or takes this step, on 15 sites a nm².", "collisions_per_site_and_s_at_10_Pa": [7100.0, 6500.0, 6000.0], "log10_chance_per_collision": {"rev-vdW-DF2": [0.0, 0.0, 0.0], "r²SCAN+rVV10": [0.0, 0.0, 0.0], "optB88-vdW": [0.0, 0.0, 0.0], "RPBE": [0.0, 0.0, 0.0], "range": [0.0, 0.0, 0.0], "range_without_RPBE": [0.0, 0.0, 0.0]}}}, "in_rev-vdW-DF2": {"apart": {"AlH2(acac)*": "Al to 2 Al and 2 Rh; H to 1 Rh (×2)", "AlH(acac)*": "Al to 2 Al and 2 Rh; H to 1 Rh", "H*": "H to 1 Al and 2 Rh"}, "along_the_path": {"before": {"eV_against_the_top_on_the_structures_mesh": -0.04, "parting_Al1–H16_Å": 2.01, "bonded": "Al to 2 Al and 2 Rh; H to 1 Rh (×2)"}, "top": {"eV_against_the_top_on_the_structures_mesh": 0.0, "parting_Al1–H16_Å": 2.5, "bonded": "Al to 2 Al and 2 Rh; H to 1 Rh (×2)"}, "after": {"eV_against_the_top_on_the_structures_mesh": -0.07, "parting_Al1–H16_Å": 3.04, "bonded": "Al to 2 Al and 2 Rh; H to 2 Rh; H to 1 Rh"}}, "at_the_top": {"bonds_to_the_slab_Å": {"Al1–Rh(s)": [2.45, 2.46], "Al1–Al(s)": [2.95, 2.97], "H16–Rh(s)": [1.66], "H17–Rh(s)": [1.67]}, "own_bonds_Å": {"C2–C6": 1.49, "Al1–O7": 1.82, "C6–O7": 1.3, "C6–C8": 1.4, "C8–C10": 1.41, "C10–C11": 1.49, "Al1–O15": 1.83, "C10–O15": 1.3, "Al1–H17": 1.91}, "bader_charge_e": 0.7, "bader_charges_e": {"Al1": 2.22, "C2": 0.02, "C6": 0.72, "O7": -1.3, "C8": -0.04, "C10": 0.72, "C11": 0.01, "O15": -1.31}, "work_function_eV": {"clean": 5.05, "with_it": 3.48}, "d_band_centre_of_the_bonded_atoms_when_clean_eV": -1.61, "largest_move_of_a_slab_atom_Å": 0.2, "wavenumbers_cm-1": "318i 20 31 45 91 97 123 131 162 164 178 249 262 278 326 374 385 411 535 541 617 641 696 785 789 933 936 1001 1007 1013 1017 1170 1283 1339 1347 1359 1409 1411 1425 1428 1509 1519 1645 1660 2916 2930 2989 2998 3053 3058 3121", "structure_Å": "Al1 0.00 0.00 1.91; C2 2.96 0.11 4.66; H3 2.98 -0.94 4.99; H4 3.20 0.77 5.50; H5 3.74 0.21 3.88; C6 1.64 0.41 4.04; O7 1.22 -0.46 3.18; C8 0.92 1.57 4.36; H9 1.35 2.27 5.08; C10 -0.37 1.84 3.87; C11 -1.14 3.06 4.28; H12 -1.33 3.66 3.37; H13 -2.12 2.76 4.67; H14 -0.61 3.67 5.02; O15 -0.98 1.06 3.03; H16 1.11 2.15 1.26; H17 -1.07 -1.56 1.66; Al(s) -1.81 1.21 -0.09; Al(s) 1.79 -1.33 -0.07; Rh(s) -0.88 -1.28 0.02; Rh(s) 0.89 1.17 -0.06"}}, "notes": ["No barrier was sought between the gas and its adsorbed state."], "run_times": ["a search for a fragment's poses with the learned potential PET-MAD (81 atoms): 548 s on 16 vCPUs (AMD EPYC).", "a search for a step's saddles with the learned potential PET-MAD (81 atoms): 450 s on 16 vCPUs (Intel Xeon).", "rev-vdW-DF2 search for a saddle and its ends in our DFT code, with the learned potential PET-MAD choosing the steps, 2 runs (81 atoms): 229 to 264 s each on 16 vCPUs (AMD EPYC).", "rev-vdW-DF2 relaxation of a slab in our DFT code (64 atoms): 21 s on 16 vCPUs (AMD EPYC).", "rev-vdW-DF2 single point on a slab in our DFT code, with a search for lower electronic states, 3 runs (64 to 81 atoms): 12 to 154 s each on 16 vCPUs (AMD EPYC).", "r²SCAN+rVV10 single point on a slab in our DFT code, with a search for lower electronic states, 2 runs (64 to 81 atoms): 72 to 88 s each on 16 vCPUs (AMD EPYC).", "optB88-vdW single point on a slab in our DFT code, with a search for lower electronic states, 2 runs (64 to 81 atoms): 21 to 45 s each on 16 vCPUs (AMD EPYC).", "RPBE single point on a slab in our DFT code, with a search for lower electronic states, 2 runs (64 to 81 atoms): 18 to 25 s each on 16 vCPUs (AMD EPYC).", "searches for saddles and their ends with a learned potential, and not DFT (81 atoms): 39 s on one shared H100.", "rev-vdW-DF2 force constants of an adsorbate by finite differences in our DFT code, 3 runs (81 atoms): 306 to 1,949 s each on 16 vCPUs (AMD EPYC, Intel Xeon)."]}